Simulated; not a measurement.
{"formula": "LiSmSn2", "space_group": "Cmcm", "property": "orbital make-up of the electronic states", "method": {"name": "r²SCAN, with Löwdin's projections of the states", "program": "our DFT code", "known_error": "In our tests on 61 crystals, our DFT code and VASP agreed within 0.05 eV on a centre and 1 point on a share nine times in ten, but another choice of orbitals often changes a share by 10 to 60% of itself, and typically moves a centre by 0.1 eV, or by 0.3 for an early metal's d and 0.7 for a metal's p."}, "notes": ["Our DFT code projects the states on free atoms' orbitals, made orthogonal by Löwdin's method, and our own script averages over energy, so counts and shares are approximate.", "A shell's centre is the mean energy of the middle 80% of its filled states, over all its element's atoms, and its marks are the means around their 10% and 90% points. Its count includes its share of the bonds, so a formally empty shell has one too.", "Energies are from the Fermi level, and states are counted down to −17 eV. A shell may have gaps between its marks, so its centre is a mean and needn't be a level. Weight in a distant band can pull a mark far out, and the centre too.", "Densities of states are of both spins, and are converged to about 5%, except beside narrow peaks and in dips. Those at the Fermi level are averaged over about 0.1 eV, so beside a steep edge they take in its tail.", "The rest of the states lies in shells that aren't named, such as most elements' outer s, or in no orbital, as between the atoms. Most metals' empty p shells aren't projected on, so their neighbours' counts and shares take in part of that weight.", "The d shell of Sm is wide enough to take in part of the neighbours' states, so its weight in the filled states and at the Fermi level can be too high.", "These states are calculated without spin–orbit coupling, which would split Sn 5p.", "The remaining notes are on the crystal's structure and ground state.", "A real form can lie above another if it is made at high pressure or temperature. DFT can also misrank two forms, as r²SCAN puts rutile above anatase, and hcp Co above bcc.", "Sm is calculated as trivalent, with its 4f electrons held in the core, so their moment and levels are left out. Its PAW file is pslibrary's, regenerated with an added f projector that was set by agreement with VASP.", "The ground state's values with spin–orbit coupling are our DFT code's without it, plus the changes that VASP finds in r²SCAN, since our DFT code can't add it with our PAW files that hold 4f electrons in the core."], "caution": "The crystal's structure or ground state is in some doubt; see the notes after the results.", "values": {"filled_shells": {"Sm 5d": {"electrons_per_atom": 2.2, "centre_eV": -2.27, "lower_mark_eV": -6.5, "upper_mark_eV": -0.7}, "Sn 5s": {"electrons_per_atom": 1.4, "centre_eV": -7.93, "lower_mark_eV": -10.0, "upper_mark_eV": -4.1}, "Sn 5p": {"electrons_per_atom": 3.0, "centre_eV": -2.92, "lower_mark_eV": -6.4, "upper_mark_eV": -1.2}}, "states_at_the_fermi_level_per_eV_per_atom": 0.27, "mean_states_per_eV_per_atom_in_ranges_from_the_fermi_level": {"−1.5 to 0 eV": 0.28, "−0.3 to 0 eV": 0.2, "0 to 0.3 eV": 0.36, "0 to 1.5 eV": 0.47}, "shares_at_the_fermi_level_percent": {"Sm 5d": 45, "Sn 5p": 41, "Sn 5s": 9, "the rest": 6}, "states_at_the_fermi_level_per_eV_per_atom_of_its_element": {"Sm 5d": 0.48, "Sn 5s": 0.046, "Sn 5p": 0.22}}, "structure": {"cell": {"a": 4.482, "b": 18.989, "c": 4.469}, "sites": [["Li", "4c", 0, 0.1752, 0.25], ["Sm", "4c", 0, 0.3916, 0.25], ["Sn", "4c", 0, 0.0444, 0.25], ["Sn", "4c", 0, 0.7502, 0.25]], "relaxed_in": "r²SCAN", "starting_structure": "a calculated one from the Materials Project"}, "ground_state": {"method": "r²SCAN", "program": "our DFT code", "energy_above_hull_meV_per_atom": 53, "magnetic_order_without_4f_moments": "none"}, "notes_on_the_results": {"notes": ["Within 1.5 eV of the Fermi level the density of states, per eV and atom and averaged over about 0.1 eV, is highest (0.81) at +1.35 eV. Within 1.5 eV of the Fermi level it is lowest (0.14) at −0.40 eV.", "The remaining notes are on the crystal's structure and ground state.", "Another structure of this formula, one built by analogy with a form of LiSmGe₂, in space group Pnma, lies 26 meV per atom below the crystal."]}, "run_times": {"this_property": ["Our DFT code, r²SCAN single point with density of states (8 atoms, 8×8×8 k-mesh, 15×15×15 k-mesh for the density of states): 37 s on 16 vCPUs (AMD EPYC)."]}}